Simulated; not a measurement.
{"formula": "K2LaAcO4", "space_group": "P2/m", "property": "effective masses", "method": {"name": "r²SCAN without spin–orbit coupling or phonons, as the bare bands' conductivity masses, averaged over each edge's carriers at 300 K", "program": "The DFT code and BoltzTraP2 26.3.1", "known_error": "In our tests against HSE06 with spin–orbit coupling, r²SCAN's mean masses were 8% off for the electrons of 12 semiconductors and 13% off for the holes of nine, which were mostly too light."}, "notes": ["A carrier's mass is the harmonic mean over directions.", "The distance to the next band is the least at one k-point, among the states within 0.1 eV of the edge.", "Spin–orbit coupling on its heavy atoms can change the masses markedly.", "Coordinates of k are in the reciprocal axes of the conventional cell.", "The remaining notes are on the crystal's structure and ground state.", "The gap in r²SCAN is typically 20 to 30% too narrow, by our tests.", "With spin–orbit coupling a gap in r²SCAN is usually too narrow, so it needn't be nearer the real one than the gap without."], "values": {"electron_mass_mₑ": 0.63, "electron_masses_by_direction_mₑ": {"at 8° from [101]": 0.53, "along b": 0.64, "at 8° from [10−1]": 0.76}, "electron_density_of_states_mass_mₑ": 0.63, "effective_density_of_conduction_states_at_300_K_per_cm3": 1.3e+19, "conduction_bottom_at": "Γ", "distance_to_the_next_conduction_band_eV": 0.0, "hole_mass_mₑ": 1.9, "hole_masses_by_direction_mₑ": {"at 3° from a": 1.2, "along b": 1.5, "at 3° from the normal to the ab plane": 6.8}, "hole_density_of_states_mass_mₑ": 2.2, "effective_density_of_valence_states_at_300_K_per_cm3": 8.4e+19, "valence_top_at": "zone-boundary point k = (0.5, 0.5, −0.5)", "distance_to_the_next_valence_band_eV": 0.01}, "structure": {"cell": {"a": 6.56, "b": 3.785, "c": 6.614, "beta": 109.29}, "sites": [["K", "1a", 0, 0, 0], ["K", "1e", 0.5, 0.5, 0], ["La", "1f", 0, 0.5, 0.5], ["Ac", "1g", 0.5, 0, 0.5], ["O", "2m", 0.2252, 0, 0.6943], ["O", "2n", 0.2606, 0.5, 0.3035]], "relaxed_in": "r²SCAN", "starting_structure": "a calculated one from the Alexandria database"}, "ground_state": {"method": "r²SCAN", "program": "dft", "energy_above_hull_meV_per_atom": 5, "magnetic_order": "none"}, "run_times": {"this_property": ["r²SCAN single point with band energies (8 atoms, 54 k-points, bands at 100 k-points): 13 s on 4 vCPUs (Intel Xeon).", "r²SCAN single point with band energies, 4 runs (8 atoms, 54 k-points): from 6 s (bands at 320 k-points) to 13 s (bands at 276 k-points) on 16 vCPUs, summing to 38 s.", "BoltzTraP2, band interpolation and Boltzmann transport (8 atoms, 6 bands, 602 irreducible k-points): 8 s on 4 vCPUs (Intel Xeon).", "Together these used 12 vCPU-minutes."]}}